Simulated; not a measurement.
{"formula": "Sc3VFe8", "space_group": "R3m", "property": "Bader charges", "method": {"name": "r²SCAN, with Bader's analysis of the density", "program": "our DFT code", "known_error": "In our tests on over 100 crystals, our DFT code's and VASP's mean charges of an element differed by 0.01 e in the median, and by about 0.3 e at most, in perchlorates, where our DFT code's match a calculation with all the electrons."}, "notes": ["Sites are numbered by element in the order of the structure's list, and are given only where an element's atoms differ by 0.05 e or more.", "A Bader charge is not an oxidation state: in a salt it's usually smaller, and in an alloy it also counts how the atoms share the space.", "Our own script averages the atoms' charges, and gives any maximum of the density on a bond between two like atoms of a non-metal or metalloid to those atoms.", "Electrons between the atoms, as in an electride, count as an atom's unless the density has a maximum there.", "The remaining notes are on the crystal's structure and ground state.", "r²SCAN puts the magnetic metals Cr, Fe and Co too low in energy beside many of their compounds, so one that has been made can seem unstable, most of all where that element is among its competing phases.", "r²SCAN can give a metal moments that are too large, or that the real one lacks, and can choose the wrong order."], "values": {"mean_charges_e": {"Sc": 1.44, "V": 0.69, "Fe": -0.63}, "charges_of_unlike_sites_e": {"Sc1": 1.47, "Sc2": 1.42, "Sc3": 1.44, "Fe1": -0.55, "Fe2": -0.7, "Fe3": -0.61, "Fe4": -0.65}, "mean_basin_volumes_Å3": {"Sc": 10.9, "V": 13.6, "Fe": 15.5}}, "structure": {"cell": {"a": 4.942, "c": 24.196}, "sites": [["Sc", "3a", 0, 0, 0], ["Sc", "3a", 0, 0, 0.1256], ["Sc", "3a", 0, 0, 0.5019], ["V", "3a", 0, 0, 0.6264], ["Fe", "3a", 0, 0, 0.3134], ["Fe", "3a", 0, 0, 0.8136], ["Fe", "9b", 0.1664, 0.8336, 0.8977], ["Fe", "9b", 0.1667, 0.8333, 0.3956]], "relaxed_in": "r²SCAN", "starting_structure": "a calculated one from the Alexandria database"}, "ground_state": {"method": "r²SCAN", "program": "our DFT code", "energy_above_hull_meV_per_atom": 4, "magnetic_order": "ferrimagnetic"}, "run_times": {"this_property": ["Our DFT code, r²SCAN single point with Bader charges (12 atoms, 500 k-points, spin-polarised): 51 s on 16 vCPUs (AMD EPYC)."]}}